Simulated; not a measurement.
{"formula": "Ba3CaRuO6", "space_group": "R-3c", "property": "altermagnetism and spin splitting", "method": {"name": "r²SCAN", "program": "dft", "known_error": "Its classing of a given order agreed with a second analysis for all 137 antiferromagnets in our tests, and r²SCAN overstated the largest splitting by 40% in the one metal that we set against photoemission (Yang et al., arXiv:2405.12575)."}, "notes": ["These values belong to the calculated collinear order, which may well not be the real one, and another order would have others.", "The splittings leave out spin–orbit coupling, and are between each band and the same band of the other spin at its k-point. Bands are paired in order of energy, which understates a splitting where they cross.", "A mean splitting is over a k-mesh with points where symmetry allows no splitting, which in our tests made it typically 5% too low, and can hide most of a small one.", "The remaining notes are on the crystal's structure and ground state.", "r²SCAN can choose the wrong magnetic order, or give one to a crystal that really has none."], "caution": "Some of these results are doubtful; see the notes after them.", "values": {"is_altermagnet": true, "largest_spin_moment_within_a_sphere_μB": 1.17, "wave_type": "g", "mean_splitting_in_the_top_1_eV_of_filled_states_eV": 0.001, "mean_splitting_in_the_bottom_1_eV_of_empty_states_eV": 0.003, "largest_splitting_in_those_filled_states_eV": 0.004, "is_clearly_below_other_sorts_of_order": false, "best_other_order_less_best_altermagnet_meV_per_magnetic_atom": 0.4}, "structure": {"cell": {"a": 10.308, "c": 11.613}, "sites": [["Ba", "18e", 0.361, 0, 0.25], ["Ca", "6a", 0, 0, 0.25], ["Ru", "6b", 0, 0, 0], ["O", "36f", 0.0198, 0.1686, 0.3956]], "relaxed_in": "r²SCAN", "starting_structure": "a guess, made by putting other elements into another crystal's structure, and relaxing or resizing it with learned potentials"}, "ground_state": {"method": "r²SCAN", "program": "dft", "energy_above_hull_meV_per_atom": 0, "magnetic_order": "antiferromagnetic"}, "notes_on_the_results": {"notes": ["In the calculated order, spins are opposed in all of the Ru–Ru pairs at 5.81 Å and in all at 6.26 Å. The real crystal's pattern can be another.", "It is an altermagnet, of g-wave type. No translation or inversion takes one spin's atoms to the other's, but a twofold rotation does. So the two spins' bands are split, with a sign that changes across four surfaces through Γ. Of the orders that were searched, the best that isn't an altermagnet lies within 1 meV per Ru of it, which is too close to rank. That compares the best order of each sort on the structure and k-points of the search's rougher runs, and so leaves out what each gains by relaxing. An order that alternates from cell to cell is no altermagnet. For each of the 3 distinct ways to double the cell, the one that is most like this order was also run, with no atom moved from this order's own relaxed structure. The lowest of those, which alternates across the (021) planes, lies within 1 meV per Ru of it, which is too close to rank. The energy that is given for the best other order counts the lowest of the doubled cells too.", "The remaining notes are on the crystal's structure and ground state.", "Without a U, the gap in r²SCAN of a compound with moments on an open d shell can be several times too narrow.", "The ground state leaves out spin–orbit coupling, which is strong on Ru, and can change or remove the moments, and with them the order and any gap."]}, "run_times": {"this_property": ["r²SCAN single point, 4 runs (spin-polarised): from 16 s (22 atoms, 4×4×4 k-mesh) to 50 s (44 atoms, 32 k-points) on 16 vCPUs (AMD EPYC), summing to 1.9 min."]}}